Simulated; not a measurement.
{"material": "amorphous SiO₂", "defect": "Hf in place of Si", "method": "These results are calculated by density functional theory, in the hybrid HSE06 unless a key names another functional. The film is modelled by 6 periodic cells, with no surface, which were chosen from 12 for a low energy, a wide gap and few dangling bonds. First the learned potential PET-MAD-S 1.6 quenched them from the melt at about 80 K/ps, with springs to keep hot anions from pairing. r²SCAN then aged each by keeping whichever of over 100 local disturbances lowered it, and r²SCAN+rVV10 relaxed it to zero stress. Plain r²SCAN then relaxed its atoms once more. Each site is a random Si atom of a cell. The film only relaxes about the defect, and isn't melted or annealed with it, so an impurity that was there during growth may be bonded otherwise. Our plane-wave PAW DFT code relaxed each charge at fixed volume and spin, first in r²SCAN (500 eV) from distorted starts and from the neighbouring charges' structures, and then in HSE06 (450 eV) from the best of those, at the k-point (¼, ¼, ¼), with Γ too for the band edges. Spin–orbit coupling and zero-point motion are left out. Charged cells have Kumagai and Oba's correction, and vertical levels that of Gake et al., both in our own code, with the film's dielectric constants from perturbation theory in r²SCAN, at Γ in one to three of its cells.", "known_error": "In our tests, mostly on vacancies, H and main-group guests in oxides and nitrides, a site's thermodynamic level in HSE06 moved by 0.05 eV in VASP at the same structures (root mean square), by 0.2 in a cell four times as large, and by 0.2 with 60% more starts, which moved a mean of six sites by 0.1. Most hardly moved, and a few by 1 eV or more. Those starts moved HSE06's vertical levels by 0.4 eV, and formation energies in both HSE06 and r²SCAN by 0.2, apart from two sites in Si₃N₄. Where we compared them, HSE06's gaps of such cells lay from about 1.5 eV under measured ones (SiO₂ and AlN) to about 1 over (Nb₂O₅), so whether a level near an edge is in a real film's gap isn't settled.", "check_against_measurements": "In HSE06, eleven vertical levels in amorphous oxides were 0.9 eV from measured absorption, photoemission and detrapping energies (root mean square), which misses our bar of 0.6, though an absorption also has the attraction that these leave out. The error in a change was 1.2 eV, against 2.1 for predicting none. HSE06's thermodynamic levels in two silicate glasses failed against redox potentials in melts: under 80% of pairs were in order, and changes were worse than predicting none. A melt compensates each charge and these cells don't, and the errors follow the defect's charge, by about 1 eV for each unit.", "warnings": ["Some of these results are doubtful; see the notes after them."], "definitions": "A level is the Fermi level at which two relaxed charges are equal in energy, whatever barrier lies between them. A vertical level keeps the atoms of its first charge, and has no attraction between electron and hole. Each method's edges are its own highest filled and lowest empty levels of the same cell with nothing added. They can be tail states, and they and the film's own traps can lie on the miscoordinated atoms that a fast quench leaves. U is the level at which a charge gains an electron less that at which it loses one. It is given only at sites where every carrier is on or beside the defect, and the spin on the Hf changes in both steps with no bond between anions made or broken, so its mean needn't be the difference of the mean levels. A carrier counts as spread if under about half of it lies in a sphere of 15 atoms' volume. So small a cell can't hold a shallow, hydrogen-like state. A state with no unpaired electron is spin-restricted. Each method has its own state of each charge, which is the lowest that it found, except that one with a spread carrier has to be 0.7 eV lower to count, and one with a carrier trapped elsewhere 0.5 eV. Charges that weren't tried can be lower, as the film itself can trap further carriers. A bond is any contact within 0.45 Å of the covalent radii's sum that no third atom bridges at over 80°. Formation energies have the Fermi level at the method's own valence edge, and exchange atoms with hcp Hf and Si. They leave out what the glass itself gained, where undoing the defect shows a gain. If the Hf held all the change, its formal valence would be the charge plus 4. An atom's spin or share is that in its Voronoi cell.", "charges_tried": ["+1", "0", "−1"], "site": "3 of 6", "place_angstrom": [9.57, 0.42, 5.51], "bonds_of_the_Si_that_was_there_in_r2scan": "O at 1.60, O at 1.61, O at 1.61, O at 1.64 Å", "the_host_cells_atoms_by_number_of_bonds_in_r2scan": {"O": {"2": 72}, "Si": {"4": 36}}, "structure_before_relaxing_made_from_the_r2scan_host": {"lattice_angstrom": [[11.573, 0.278, -0.173], [0.278, 11.647, -0.398], [-0.173, -0.398, 12.012]], "positions_angstrom": {"O1": [11.55, 1.8, 0.83], "O2": [6.22, 11.76, 7.34], "O3": [9.06, 4.94, 7.55], "O4": [9.46, 1.67, 4.5], "O5": [2.82, 9.29, 10.07], "O6": [7.83, 0.16, 9.58], "O7": [5.97, 9.45, 3.18], "O8": [5.04, 8.09, 9.3], "O9": [9.36, 8.62, 0.98], "O10": [10.92, 0.62, 6.37], "O11": [7.13, 5.08, 9.16], "O12": [0.29, 8.32, 0.13], "O13": [6.18, 2.17, 6.28], "O14": [11.46, 4.52, 8.47], "O15": [6.84, 6.25, 6.73], "O16": [9.42, 6.23, 2.07], "O17": [9.95, 2.42, 8.13], "O18": [7.97, 3.73, 5.26], "O19": [4.25, 6.67, 6.3], "O20": [4.4, 7.66, 2.12], "O21": [3.64, 11.32, 11.55], "O22": [7.16, 9.54, 8.37], "O23": [1.06, 10.72, 11.32], "O24": [9.03, 8.34, 3.58], "O25": [0.81, 1.28, 8.5], "O26": [10.84, 4.31, 1.14], "O27": [2.21, 3.88, 9.85], "O28": [11.27, 8.5, 5.04], "O29": [9.69, 3.98, 3.41], "O30": [7.28, 8.12, 10.61], "O31": [9.84, 0.25, 11.17], "O32": [7.1, 7.46, 2.0], "O33": [9.38, 9.54, 9.69], "O34": [6.67, 11.41, 4.75], "O35": [1.03, 6.26, 1.43], "O36": [5.77, 2.05, 1.22], "O37": [2.91, 9.65, 0.79], "O38": [0.55, 5.64, 10.83], "O39": [10.62, 11.47, 8.32], "O40": [3.7, 2.53, 2.79], "O41": [3.81, 9.52, 7.5], "O42": [4.88, 0.26, 3.14], "O43": [10.87, 10.9, 0.81], "O44": [11.3, 9.16, 2.58], "O45": [2.97, 0.24, 9.46], "O46": [2.83, 4.79, 7.46], "O47": [3.2, 2.32, 7.94], "O48": [2.83, 7.27, -0.07], "O49": [8.33, 0.5, 6.56], "O50": [5.54, 6.06, 10.92], "O51": [5.14, 8.74, -0.09], "O52": [2.07, 9.24, 5.57], "O53": [10.55, 3.68, 5.95], "O54": [6.18, 2.53, 3.71], "O55": [4.28, 10.4, 4.9], "O56": [2.76, 7.27, 8.41], "O57": [4.34, 1.89, 10.96], "O58": [8.51, 7.28, 8.47], "O59": [1.81, 7.33, 3.75], "O60": [1.57, 6.69, 6.22], "O61": [5.64, 11.17, 9.85], "O62": [9.91, 10.68, 4.3], "O63": [0.06, 3.0, 11.02], "O64": [4.72, 4.18, 9.17], "O65": [2.75, 4.99, 2.92], "O66": [5.87, 7.0, 4.3], "O67": [11.7, 5.56, 3.37], "O68": [1.82, 3.33, 1.11], "O69": [5.49, 4.56, 5.28], "O70": [2.43, 0.01, 6.89], "O71": [6.23, 3.59, 11.29], "O72": [4.28, 4.17, 0.85], "Si73": [10.28, 3.91, 7.55], "Si74": [9.55, 11.15, 9.48], "Si75": [2.54, 10.13, 11.44], "Si76": [1.23, 6.99, 0.02], "Si77": [10.85, 9.31, 1.02], "Si78": [2.36, 0.97, 8.18], "Si79": [3.82, 8.29, 0.74], "Si80": [5.73, 7.65, 10.69], "Si81": [1.28, 7.89, 5.18], "Si82": [10.37, 9.19, 3.91], "Si83": [8.11, 8.6, 9.3], "Si84": [7.85, 5.89, 7.96], "Si85": [3.59, 8.6, 8.82], "Si86": [5.63, 6.13, 5.65], "Si87": [6.75, 11.07, 8.69], "Si88": [8.7, 7.67, 2.13], "Si89": [5.91, 4.7, 10.13], "Si90": [0.65, 4.19, 10.08], "Si91": [2.87, 6.34, 7.09], "Si92": [5.47, 10.8, 3.89], "Si93": [10.89, 1.11, 7.92], "Si94": [5.82, 7.87, 2.92], "Si95": [3.24, 10.19, 6.12], "Si96": [6.72, 0.65, 6.44], "Si97": [4.03, 0.35, 10.66], "Si98": [0.32, 3.05, 0.6], "Si99": [9.45, 3.27, 4.8], "Si100": [10.43, 5.05, 2.49], "Si101": [5.29, 3.13, 0.09], "Si102": [1.47, 5.98, 2.95], "Si103": [3.26, 3.78, 8.63], "Si104": [3.12, 3.77, 1.92], "Si105": [5.14, 1.8, 2.71], "Si106": [6.44, 3.27, 5.12], "Si107": [11.2, 0.36, 0.21], "Hf108": [9.57, 0.42, 5.51]}}, "gap_in_hse06_ev": 7.48, "gap_in_r2scan_ev": 6.37, "levels": [{"charges": "+1/0", "above_valence_edge_in_hse06_ev": 0.02, "below_conduction_edge_in_hse06_ev": 7.46, "notes_on_hse06": ["Here the spin changes on the atoms beside the Hf, and hardly on the Hf itself."]}, {"charges": "0/−1", "above_valence_edge_in_hse06_ev": 7.55, "below_conduction_edge_in_hse06_ev": -0.07, "above_valence_edge_in_r2scan_ev": 6.61, "notes_on_hse06": ["Here it lies above the conduction edge, so charge −1 is at best metastable."]}], "vertical_levels": [{"from_charge": "+1", "to_charge": "0", "above_valence_edge_in_hse06_ev": 1.98, "below_conduction_edge_in_hse06_ev": 5.5}, {"from_charge": "−1", "to_charge": "0", "above_valence_edge_in_hse06_ev": 5.86, "below_conduction_edge_in_hse06_ev": 1.62}], "states_in_hse06": [{"charge": "+1", "unpaired_electrons": 1, "carriers": "on or beside the defect", "lowest_of_the_charges_tried_at_fermi_levels": "below 0.02 eV", "correction_included_in_hse06_ev": 0.63, "bonds_of_the_added_Hf": "O at 1.89, O at 1.93, O at 1.97, O at 2.11, O at 2.31 Å", "atoms_with_most_spin": [{"atom": "O10", "spin": 0.79, "from_the_added_atom_angstrom": 2.1, "bonds": "Si at 1.70, Hf at 2.11 Å"}, {"atom": "O4", "spin": 0.11, "from_the_added_atom_angstrom": 1.9, "bonds": "Si at 1.64, Hf at 1.93 Å"}], "other_minima": [{"uncorrected_energy_over_this_in_hse06_ev": 0.22, "unpaired_electrons": 1, "carriers": "some trapped elsewhere in the film"}, {"uncorrected_energy_over_this_in_hse06_ev": 0.31, "unpaired_electrons": 1, "carriers": "some trapped elsewhere in the film"}], "unpaired_electrons_tried_in_either_method": [1], "starts": {"HSE06": 3, "r²SCAN": 9}, "largest_force_ev_per_angstrom": 0.04, "relaxed_positions_of_atoms_that_moved_over_0.15_angstrom": {"O1": [11.63, 1.68, 0.72], "O2": [5.96, 11.82, 7.45], "O4": [9.61, 1.92, 4.35], "O7": [6.27, 9.53, 3.31], "O10": [10.66, 0.58, 6.34], "O13": [5.78, 2.28, 6.27], "O16": [9.44, 6.11, 1.65], "O18": [7.93, 3.55, 5.5], "O20": [4.48, 7.91, 2.23], "O21": [3.47, 11.39, 11.55], "O23": [0.97, 10.56, 11.2], "O24": [9.24, 7.87, 3.53], "O25": [0.75, 1.23, 8.35], "O26": [10.83, 3.97, 1.42], "O28": [11.44, 8.48, 5.02], "O29": [9.39, 4.42, 3.6], "O34": [6.89, 11.59, 4.85], "O35": [1.01, 6.08, 1.36], "O38": [0.68, 5.7, 10.77], "O39": [10.47, 11.52, 8.2], "O42": [5.07, 0.28, 3.19], "O48": [2.87, 7.28, 0.09], "O49": [8.04, 0.94, 6.91], "O52": [2.3, 9.19, 5.4], "O55": [4.53, 10.5, 5.02], "O60": [1.71, 6.66, 6.09], "O62": [9.67, 10.27, 4.29], "O63": [0.04, 3.12, 11.16], "O66": [5.92, 7.14, 4.35], "O68": [1.85, 3.19, 1.17], "O69": [5.53, 4.66, 5.12], "Si81": [1.44, 7.87, 5.07], "Si82": [10.42, 8.92, 3.87], "Si87": [6.61, 11.09, 8.75], "Si88": [8.75, 7.52, 2.02], "Si92": [5.68, 10.86, 3.96], "Si94": [5.93, 7.97, 2.97], "Si96": [6.46, 0.89, 6.66], "Si99": [9.42, 3.46, 4.86], "Hf108": [8.88, 0.37, 5.23]}}, {"charge": "0", "unpaired_electrons": 0, "lowest_of_the_charges_tried_at_fermi_levels": "above 0.02 eV", "formation_energy_in_r2scan_ev": -0.76, "bonds_of_the_added_Hf": "O at 1.91, O at 1.92, O at 1.94, O at 1.94 Å", "unpaired_electrons_tried_in_either_method": [0], "starts": {"HSE06": 2, "r²SCAN": 7}, "largest_force_ev_per_angstrom": 0.014, "relaxed_positions_of_atoms_that_moved_over_0.15_angstrom": {"O2": [6.12, 11.85, 7.47], "O4": [9.61, 2.07, 4.19], "O10": [11.1, 0.66, 6.4], "O13": [5.9, 2.22, 6.28], "O16": [9.48, 6.24, 1.6], "O18": [7.89, 3.64, 5.42], "O24": [9.1, 7.98, 3.51], "O25": [0.89, 1.23, 8.63], "O26": [10.79, 4.06, 1.4], "O29": [9.36, 4.61, 3.59], "O44": [11.35, 8.91, 2.5], "O49": [8.15, 0.79, 6.62], "O53": [10.5, 3.85, 5.95], "O61": [5.72, 11.2, 9.98], "O62": [9.83, 10.4, 4.05], "O63": [-0.02, 3.1, 11.15], "O67": [11.62, 5.7, 3.3], "Si82": [10.38, 8.93, 3.81], "Si88": [8.7, 7.61, 1.97], "Si96": [6.55, 0.76, 6.53], "Si99": [9.38, 3.55, 4.79], "Si100": [10.33, 5.17, 2.46], "Hf108": [9.54, 0.48, 5.3]}}, {"charge": "−1", "unpaired_electrons": 1, "carriers": "on or beside the defect", "formation_energy_in_r2scan_ev": 5.85, "correction_included_in_hse06_ev": 0.19, "bonds_of_the_added_Hf": "O at 1.95, O at 1.98, O at 1.99, O at 2.03 Å", "atoms_with_most_spin": [{"atom": "Hf108", "spin": 0.46}], "unpaired_electrons_tried_in_either_method": [1], "starts": {"HSE06": 1, "r²SCAN": 8}, "largest_force_ev_per_angstrom": 0.018, "relaxed_positions_of_atoms_that_moved_over_0.15_angstrom": {"O1": [11.67, 1.7, 0.81], "O2": [6.12, 11.93, 7.51], "O4": [9.88, 2.11, 4.18], "O6": [7.78, 0.22, 9.75], "O13": [6.04, 2.12, 6.23], "O16": [9.49, 6.22, 1.59], "O18": [8.04, 3.61, 5.45], "O24": [9.11, 7.92, 3.51], "O26": [10.81, 4.04, 1.4], "O29": [9.4, 4.62, 3.6], "O31": [9.78, 0.14, 11.33], "O34": [6.55, 11.17, 5.05], "O35": [1.2, 6.2, 1.38], "O39": [10.61, 11.62, 8.45], "O42": [5.04, 0.27, 3.24], "O43": [11.02, 10.83, 0.93], "O44": [11.35, 8.83, 2.51], "O49": [8.24, 0.43, 6.88], "O53": [10.6, 3.93, 5.97], "O55": [4.13, 10.37, 4.79], "O62": [9.78, 10.38, 3.94], "O63": [0.03, 3.06, 11.16], "O67": [11.65, 5.69, 3.28], "Si82": [10.36, 8.91, 3.8], "Si88": [8.7, 7.58, 1.97], "Si99": [9.52, 3.54, 4.79], "Hf108": [9.36, 0.48, 5.19]}}], "notes_on_the_results": {"warnings": ["HSE06 often shares a hole between two O in silica, as at five of our six sites of Al there, where spin resonance finds it on one."]}}